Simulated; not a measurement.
{"formula": "Li3CoGa3O8", "space_group": "R-3m", "property": "orbital make-up of the electronic states", "method": {"name": "r²SCAN+U (U = 2.3 eV on Co), with Löwdin's projections of the states", "program": "our DFT code", "known_error": "In our tests on eleven compounds of Cr to Ni, VASP's U, which acts on other orbitals than our DFT code's, gave the d states 1 to 9 points more of the valence edge, in one made the lowest empty state another band's, and moved the d states' centre up by up to 0.4 eV and the anion's p down by up to 0.6 in the five where those were compared, while another choice of orbitals often changes a share by 10 to 60% of itself."}, "notes": ["Our DFT code projects the states on free atoms' orbitals, made orthogonal by Löwdin's method, and our own script averages over energy, so counts and shares are approximate.", "A shell's centre is the mean energy of the middle 80% of its filled states, over all its element's atoms, and its marks are the means around their 10% and 90% points. Its count includes its share of the bonds, so a formally empty shell has one too.", "What a shell has below the lowest energy that is counted, as in the 2s bands of N, O and F, is left out, so its count can be short.", "Energies are from the valence-band top, and states are counted down to −12 eV, or −17 for Ga 4s. A shell may have gaps between its marks, so its centre is a mean and needn't be a level. Weight in a distant band can pull a mark far out, and the centre too.", "The U lowers the filled states of the shell that it acts on and raises the empty ones, so these figures depend on its size.", "The shares of the highest filled and the lowest empty state are means over any states that are degenerate with them. Those within 0.3 eV can differ, since a flatter band nearby can outweigh that state.", "The rest of the states lies in shells that aren't named, such as most elements' outer s, or in no orbital, as between the atoms. Most metals' empty p shells aren't projected on, so their neighbours' counts and shares take in part of that weight.", "The remaining notes are on the crystal's structure and ground state.", "In our tests on oxides, the gap in r²SCAN with a U missed measured ones by 0.5 eV on average, and was about as often too wide as too narrow.", "r²SCAN+U can choose the wrong magnetic order, or give one to a crystal that really has none."], "caution": "The crystal's structure or ground state is in some doubt; see the notes after the results.", "structure": {"cell": {"a": 5.78, "c": 14.356}, "sites": [["Li", "9d", 0.5, 0, 0.5], ["Co", "3a", 0, 0, 0], ["Ga", "9e", 0.5, 0, 0], ["O", "6c", 0, 0, 0.2593], ["O", "18h", 0.1582, 0.8418, 0.0713]], "relaxed_in": "r²SCAN+U (U = 2.3 eV on Co)", "starting_structure": "a calculated one from the Alexandria database"}, "values": {"filled_shells": {"Co 3d": {"electrons_per_atom": 6.9, "centre_eV": -3.26, "lower_mark_eV": -5.8, "upper_mark_eV": -0.7}, "Ga 4s": {"electrons_per_atom": 0.5, "centre_eV": -5.39, "lower_mark_eV": -6.4, "upper_mark_eV": -3.0}, "Ga 4p": {"electrons_per_atom": 0.7, "centre_eV": -3.58, "lower_mark_eV": -5.1, "upper_mark_eV": -1.4}, "O 2p": {"electrons_per_atom": 5.0, "centre_eV": -2.32, "lower_mark_eV": -5.2, "upper_mark_eV": -0.5}}, "shares_within_0.3_eV_of_the_valence_band_top_percent": {"O 2p": 82, "Co 3d": 15, "the rest": 3}, "shares_within_0.3_eV_of_the_conduction_band_bottom_percent": {"Co 3d": 77, "O 2p": 19, "Ga 4p": 1, "Ga 4s": 1, "the rest": 2}, "shares_of_the_highest_filled_state_percent": {"O 2p": 78, "Co 3d": 18, "the rest": 3}, "shares_of_the_lowest_empty_state_percent": {"Co 3d": 53, "O 2p": 36, "Ga 4p": 5, "the rest": 6}}, "ground_state": {"method": "r²SCAN+U", "program": "our DFT code", "energy_above_hull_meV_per_atom": 53, "magnetic_order": "antiferromagnetic", "kind_of_order_is_decided_in_this_method": false}, "notes_on_the_results": {"notes": ["The remaining notes are on the crystal's structure and ground state.", "The magnetic order is undecided, since the lowest states are too close to rank with confidence.", "The gap depends on the order: in r²SCAN+U and on the same k-points, another state, with a net moment of 1.0 μB per formula unit, has a gap that is 0.19 eV narrower.", "The electrons with a U may settle in several states, and this is the lowest that a search found in this cell."]}, "run_times": {"this_property": ["Our DFT code, r²SCAN+U single point with density of states (30 atoms, 75 k-points, 700-point k-mesh for the density of states, spin-polarised): 2.8 min on 16 vCPUs (Intel Xeon)."]}}